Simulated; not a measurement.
{"material": "Pt(001) on Ni₂Si(210) (Co₂Si structure)", "family": "metal films on ceramics with which they would react", "design": {"metal": "Pt(001)", "substrate": "Ni2Si(210)"}, "interface": "Pt(001) on Ni₂Si(210) (Co₂Si structure)", "metal_structure": "fcc", "model": "A clean film on a clean face, at 0 K. It is strained to a common cell with at least six of its atoms to a layer, and never to a smaller one or a multiple of that, even where the two lattices match, so it usually meets the face at many different sites. The work of adhesion is the work to part them, or twice the metal's surface energy if that is less. The contact angle follows from it by the Young–Dupré equation.", "method": "r²SCAN+rVV10 with PAW at 450 eV, in the DFT code. The learned potential PET-MAD searched for the face's reconstruction and the film's placing, and DFT relaxed the lowest that it found, with the ceramic's lower half held and the film's outer layers rigid. There is no dipole correction. Each material's crystal and surface energy, and an insulator's band edges, were calculated once beforehand, and aren't among this design's timed runs.", "check_against_measurements": {"summary": "This method failed its check. On 45 pairs that would react, changes in the work of adhesion were 1.3 J/m² from those of liquid drops, mostly read at second hand, where 0.45 was allowed and predicting none gives 0.94. Under half of the large changes had the right sign. The drops' works were divided by 0.78, for temperature. A real drop lies on the products of its reaction, while this film lies on the unreacted crystal. The angle was not scored, and the height and any barrier are unchecked.", "properties": {}}, "known_limit": "The work to part is the strained film's, while the metal's surface energy is the unstrained one. The contact angle, the cap on the work of adhesion and any interface energy therefore mix the two, and may be biased where the strain changes the film's area by over 5%, as it does in this cell. The size of that bias wasn't calculated.", "work_of_adhesion_J_per_m2": 4.11, "work_to_part_J_per_m2": 4.11, "work_to_part_before_sides_relax_J_per_m2": 4.62, "work_to_part_by_PET_MAD_J_per_m2": 3.38, "given_back_as_sides_relax_J_per_m2": {"film": 0.25, "ceramic": 0.27}, "contact_angle_degrees": 50, "metal_surface_energy_J_per_m2": 2.5, "ceramic_surface_energy_mean_of_both_faces_J_per_m2": 2.19, "first_layer_above_highest_ceramic_atom_angstrom": 1.24, "first_layer_to_nearest_ceramic_atom": {"Pt–Si": {"least_angstrom": 2.25, "mean_angstrom": 2.51, "film_atoms": 15, "film_atoms_near_the_least": 12, "near_means_within_angstrom": 0.35}, "Pt–Ni": {"least_angstrom": 2.41, "mean_angstrom": 2.54, "film_atoms": 15, "film_atoms_near_the_least": 15, "near_means_within_angstrom": 0.35}}, "in_the_top_angstrom_of_a_cell_of_the_bare_face": "4 Si and 8 Ni", "area_angstrom2": 124.1, "film_principal_strains": [0.0649, 0.0082], "angle_as_laid_between_film_shortest_in_plane_bond_and_face_shortest_repeat_degrees": 0.0, "k_mesh": [3, 2, 1], "crystals": ["Ni₂Si is indexed in Pnma, with a = 4.908 Å, b = 3.693 Å, c = 6.997 Å, as DFT relaxed it. It started from the Crystallography Open Database's entry 2310985, which PET-MAD relaxed first."], "structure_relaxed_by_PET_MAD": {"cell_angstrom": [[-8.869, 0.0, 0.0], [0.0, -13.993, 0.0], [0.0, 0.0, 27.527]], "elements": ["Si", "Si", "Si", "Si", "Ni", "Ni", "Ni", "Ni", "Ni", "Ni", "Ni", "Ni", "Ni", "Ni", "Ni", "Ni", "Ni", "Ni", "Ni", "Ni", "Si", "Si", "Si", "Si", "Si", "Si", "Si", "Si", "Ni", "Ni", "Ni", "Ni", "Ni", "Ni", "Ni", "Ni", "Ni", "Ni", "Ni", "Ni", "Ni", "Ni", "Ni", "Ni", "Si", "Si", "Si", "Si", "Si", "Si", "Si", "Si", "Ni", "Ni", "Ni", "Ni", "Ni", "Ni", "Ni", "Ni", "Ni", "Ni", "Ni", "Ni", "Ni", "Ni", "Ni", "Ni", "Si", "Si", "Si", "Si", "Si", "Si", "Si", "Si", "Ni", "Ni", "Ni", "Ni", "Ni", "Ni", "Ni", "Ni", "Ni", "Ni", "Ni", "Ni", "Ni", "Ni", "Ni", "Ni", "Si", "Si", "Si", "Si", "Si", "Si", "Si", "Si", "Ni", "Ni", "Ni", "Ni", "Ni", "Ni", "Ni", "Ni", "Ni", "Ni", "Ni", "Ni", "Ni", "Ni", "Ni", "Ni", "Si", "Si", "Si", "Si", "Pt", "Pt", "Pt", "Pt", "Pt", "Pt", "Pt", "Pt", "Pt", "Pt", "Pt", "Pt", "Pt", "Pt", "Pt", "Pt", "Pt", "Pt", "Pt", "Pt", "Pt", "Pt", "Pt", "Pt", "Pt", "Pt", "Pt", "Pt", "Pt", "Pt", "Pt", "Pt", "Pt", "Pt", "Pt", "Pt", "Pt", "Pt", "Pt", "Pt", "Pt", "Pt", "Pt", "Pt", "Pt", "Pt", "Pt", "Pt", "Pt", "Pt", "Pt", "Pt", "Pt", "Pt", "Pt", "Pt", "Pt", "Pt", "Pt", "Pt"], "positions_angstrom": [[-1.596, -2.66, 5.5], [-1.596, -9.656, 5.5], [-6.028, -0.834, 5.505], [-6.028, -7.83, 5.505], [-3.772, -1.402, 5.677], [-3.772, -8.399, 5.677], [-8.207, -2.094, 5.678], [-8.207, -9.091, 5.678], [-5.788, -3.06, 5.796], [-5.788, -10.057, 5.796], [-1.353, -0.432, 5.795], [-1.353, -7.429, 5.795], [-3.391, -3.896, 6.119], [-3.391, -10.893, 6.119], [-7.825, -6.596, 6.119], [-7.825, -13.593, 6.119], [-5.504, -5.605, 6.186], [-5.504, -12.601, 6.186], [-1.068, -4.884, 6.185], [-1.068, -11.881, 6.185], [-3.207, -6.155, 6.126], [-3.207, -13.152, 6.126], [-7.64, -4.338, 6.125], [-7.64, -11.335, 6.125], [-4.586, -2.676, 7.607], [-4.586, -9.673, 7.607], [-0.152, -0.822, 7.606], [-0.152, -7.818, 7.606], [-2.364, -2.039, 7.647], [-2.364, -9.035, 7.647], [-6.799, -1.458, 7.648], [-6.799, -8.455, 7.648], [-0.03, -3.11, 7.784], [-0.03, -10.106, 7.784], [-4.464, -0.388, 7.783], [-4.464, -7.385, 7.783], [-6.468, -3.942, 8.124], [-6.468, -10.939, 8.124], [-2.033, -6.552, 8.124], [-2.033, -13.548, 8.124], [-8.604, -5.551, 8.273], [-8.604, -12.548, 8.273], [-4.169, -4.944, 8.274], [-4.169, -11.94, 8.274], [-6.369, -6.212, 8.234], [-6.369, -13.209, 8.234], [-1.935, -4.281, 8.233], [-1.935, -11.278, 8.233], [-7.666, -2.701, 9.642], [-7.666, -9.698, 9.642], [-3.232, -0.797, 9.642], [-3.232, -7.794, 9.642], [-5.446, -2.051, 9.647], [-5.446, -9.048, 9.647], [-1.012, -1.447, 9.647], [-1.012, -8.444, 9.647], [-3.131, -3.079, 9.795], [-3.131, -10.076, 9.795], [-7.565, -0.419, 9.795], [-7.565, -7.416, 9.795], [-0.699, -3.917, 10.165], [-0.683, -10.934, 10.138], [-5.111, -6.564, 10.157], [-5.141, -13.587, 10.189], [-2.79, -5.523, 10.272], [-2.794, -12.525, 10.266], [-7.266, -4.967, 10.322], [-7.279, -11.954, 10.341], [-0.592, -6.206, 10.31], [-0.593, -13.235, 10.324], [-5.068, -4.278, 10.265], [-5.063, -11.298, 10.287], [-6.358, -0.794, 11.802], [-6.293, -7.8, 11.682], [-1.874, -2.712, 11.779], [-1.835, -9.702, 11.673], [-4.09, -1.496, 11.669], [-4.061, -8.461, 11.667], [-8.522, -2.048, 11.672], [-8.509, -9.102, 11.732], [-6.238, -3.093, 11.869], [-6.162, -10.076, 11.887], [-1.778, -0.47, 11.904], [-1.73, -7.441, 11.875], [-3.803, -3.876, 12.093], [-3.717, -10.876, 12.092], [-8.229, -6.627, 12.201], [-8.305, -13.63, 12.273], [-1.51, -4.944, 12.346], [-1.425, -11.97, 12.298], [-5.936, -5.598, 12.356], [-6.026, -12.562, 12.378], [-3.659, -6.185, 12.264], [-3.747, -13.219, 12.193], [-8.129, -4.312, 12.376], [-8.086, -11.315, 12.48], [-0.584, -0.772, 14.149], [-0.462, -7.776, 14.046], [-5.055, -2.667, 13.809], [-4.868, -9.686, 13.877], [-7.237, -1.583, 13.822], [-7.08, -8.421, 13.698], [-2.798, -2.033, 13.861], [-2.664, -9.026, 13.687], [-0.452, -3.022, 13.862], [-0.258, -10.02, 14.15], [-4.945, -0.424, 13.721], [-4.734, -7.427, 13.819], [-6.827, -4.118, 14.226], [-6.729, -10.871, 14.219], [-2.445, -6.617, 14.155], [-2.54, -13.481, 14.088], [-4.393, -4.868, 14.14], [-4.417, -11.946, 14.062], [-0.106, -5.526, 14.281], [-0.143, -12.504, 14.415], [-2.243, -4.362, 14.502], [-2.297, -11.179, 14.245], [-6.477, -6.361, 14.588], [-6.218, -12.964, 15.036], [-4.702, -11.423, 16.439], [-4.6, -8.742, 16.068], [-4.629, -6.004, 16.268], [-4.651, -3.034, 16.093], [-4.487, -14.216, 16.186], [-1.676, -11.401, 16.396], [-1.662, -8.549, 16.063], [-1.685, -5.763, 16.402], [-1.724, -2.943, 16.241], [-1.699, -14.25, 16.325], [-7.7, -11.424, 16.406], [-7.651, -8.637, 16.172], [-7.678, -5.786, 16.421], [-7.75, -2.982, 16.229], [-7.802, -14.273, 16.068], [-6.177, -12.882, 18.22], [-6.166, -9.977, 18.193], [-6.135, -7.243, 18.187], [-6.107, -4.382, 18.151], [-6.144, -1.623, 18.075], [-3.188, -12.827, 18.229], [-3.181, -9.973, 18.189], [-3.178, -7.258, 18.176], [-3.253, -4.423, 18.196], [-3.232, -1.646, 18.186], [-0.224, -12.854, 18.244], [-0.245, -9.964, 18.21], [-0.246, -7.24, 18.212], [-0.257, -4.369, 18.241], [-0.213, -1.622, 18.222], [-4.673, -11.414, 20.064], [-4.673, -8.615, 20.064], [-4.673, -5.817, 20.064], [-4.673, -3.018, 20.064], [-4.673, -14.213, 20.064], [-1.717, -11.414, 20.064], [-1.717, -8.615, 20.064], [-1.717, -5.817, 20.064], [-1.717, -3.018, 20.064], [-1.717, -14.213, 20.064], [-7.63, -11.414, 20.064], [-7.63, -8.615, 20.064], [-7.63, -5.817, 20.064], [-7.63, -3.018, 20.064], [-7.63, -14.213, 20.064], [-6.152, -12.813, 22.027], [-6.152, -10.015, 22.027], [-6.152, -7.216, 22.027], [-6.152, -4.417, 22.027], [-6.152, -1.619, 22.027], [-3.195, -12.813, 22.027], [-3.195, -10.015, 22.027], [-3.195, -7.216, 22.027], [-3.195, -4.417, 22.027], [-3.195, -1.619, 22.027], [-0.239, -12.813, 22.027], [-0.239, -10.015, 22.027], [-0.239, -7.216, 22.027], [-0.239, -4.417, 22.027], [-0.239, -1.619, 22.027]]}, "structure_relaxed_by_DFT": {"cell_angstrom": [[-8.869, 0.0, 0.0], [0.0, -13.993, 0.0], [0.0, 0.0, 27.527]], "elements": ["Si", "Si", "Si", "Si", "Ni", "Ni", "Ni", "Ni", "Ni", "Ni", "Ni", "Ni", "Ni", "Ni", "Ni", "Ni", "Ni", "Ni", "Ni", "Ni", "Si", "Si", "Si", "Si", "Si", "Si", "Si", "Si", "Ni", "Ni", "Ni", "Ni", "Ni", "Ni", "Ni", "Ni", "Ni", "Ni", "Ni", "Ni", "Ni", "Ni", "Ni", "Ni", "Si", "Si", "Si", "Si", "Si", "Si", "Si", "Si", "Ni", "Ni", "Ni", "Ni", "Ni", "Ni", "Ni", "Ni", "Ni", "Ni", "Ni", "Ni", "Ni", "Ni", "Ni", "Ni", "Si", "Si", "Si", "Si", "Si", "Si", "Si", "Si", "Ni", "Ni", "Ni", "Ni", "Ni", "Ni", "Ni", "Ni", "Ni", "Ni", "Ni", "Ni", "Ni", "Ni", "Ni", "Ni", "Si", "Si", "Si", "Si", "Si", "Si", "Si", "Si", "Ni", "Ni", "Ni", "Ni", "Ni", "Ni", "Ni", "Ni", "Ni", "Ni", "Ni", "Ni", "Ni", "Ni", "Ni", "Ni", "Si", "Si", "Si", "Si", "Pt", "Pt", "Pt", "Pt", "Pt", "Pt", "Pt", "Pt", "Pt", "Pt", "Pt", "Pt", "Pt", "Pt", "Pt", "Pt", "Pt", "Pt", "Pt", "Pt", "Pt", "Pt", "Pt", "Pt", "Pt", "Pt", "Pt", "Pt", "Pt", "Pt", "Pt", "Pt", "Pt", "Pt", "Pt", "Pt", "Pt", "Pt", "Pt", "Pt", "Pt", "Pt", "Pt", "Pt", "Pt", "Pt", "Pt", "Pt", "Pt", "Pt", "Pt", "Pt", "Pt", "Pt", "Pt", "Pt", "Pt", "Pt", "Pt", "Pt"], "positions_angstrom": [[-1.596, -2.66, 5.5], [-1.596, -9.656, 5.5], [-6.028, -0.834, 5.505], [-6.028, -7.83, 5.505], [-3.772, -1.402, 5.677], [-3.772, -8.399, 5.677], [-8.207, -2.094, 5.678], [-8.207, -9.091, 5.678], [-5.788, -3.06, 5.796], [-5.788, -10.057, 5.796], [-1.353, -0.432, 5.795], [-1.353, -7.429, 5.795], [-3.391, -3.896, 6.119], [-3.391, -10.893, 6.119], [-7.825, -6.596, 6.119], [-7.825, -13.593, 6.119], [-5.504, -5.605, 6.186], [-5.504, -12.601, 6.186], [-1.068, -4.884, 6.185], [-1.068, -11.881, 6.185], [-3.207, -6.155, 6.126], [-3.207, -13.152, 6.126], [-7.64, -4.338, 6.125], [-7.64, -11.335, 6.125], [-4.586, -2.676, 7.607], [-4.586, -9.673, 7.607], [-0.152, -0.822, 7.606], [-0.152, -7.818, 7.606], [-2.364, -2.039, 7.647], [-2.364, -9.035, 7.647], [-6.799, -1.458, 7.648], [-6.799, -8.455, 7.648], [-0.03, -3.11, 7.784], [-0.03, -10.106, 7.784], [-4.464, -0.388, 7.783], [-4.464, -7.385, 7.783], [-6.468, -3.942, 8.124], [-6.468, -10.939, 8.124], [-2.033, -6.552, 8.124], [-2.033, -13.548, 8.124], [-8.604, -5.551, 8.273], [-8.604, -12.548, 8.273], [-4.169, -4.944, 8.274], [-4.169, -11.94, 8.274], [-6.369, -6.212, 8.234], [-6.369, -13.209, 8.234], [-1.935, -4.281, 8.233], [-1.935, -11.278, 8.233], [-7.666, -2.701, 9.642], [-7.666, -9.698, 9.642], [-3.232, -0.797, 9.642], [-3.232, -7.794, 9.642], [-5.446, -2.051, 9.647], [-5.446, -9.048, 9.647], [-1.012, -1.447, 9.647], [-1.012, -8.444, 9.647], [-3.131, -3.079, 9.795], [-3.131, -10.076, 9.795], [-7.565, -0.419, 9.795], [-7.565, -7.416, 9.795], [-0.692, -3.92, 10.141], [-0.679, -10.935, 10.117], [-5.109, -6.56, 10.147], [-5.131, -13.584, 10.181], [-2.77, -5.548, 10.271], [-2.776, -12.543, 10.264], [-7.246, -4.944, 10.316], [-7.252, -11.928, 10.329], [-0.556, -6.195, 10.333], [-0.557, -13.219, 10.341], [-5.027, -4.29, 10.292], [-5.021, -11.309, 10.317], [-6.351, -0.812, 11.772], [-6.293, -7.822, 11.642], [-1.861, -2.692, 11.738], [-1.838, -9.676, 11.634], [-4.062, -1.483, 11.665], [-4.045, -8.429, 11.663], [-8.494, -2.092, 11.678], [-8.496, -9.14, 11.728], [-6.203, -3.105, 11.856], [-6.133, -10.084, 11.879], [-1.748, -0.456, 11.883], [-1.7, -7.436, 11.87], [-3.759, -3.88, 12.105], [-3.691, -10.862, 12.118], [-8.198, -6.641, 12.189], [-8.282, -13.641, 12.26], [-1.454, -4.915, 12.312], [-1.382, -11.934, 12.276], [-5.914, -5.626, 12.356], [-6.012, -12.597, 12.37], [-3.614, -6.173, 12.281], [-3.713, -13.207, 12.196], [-8.056, -4.342, 12.406], [-8.038, -11.34, 12.483], [-0.557, -0.783, 14.096], [-0.42, -7.808, 14.004], [-5.011, -2.681, 13.772], [-4.843, -9.688, 13.861], [-7.192, -1.581, 13.799], [-7.046, -8.421, 13.662], [-2.743, -2.05, 13.81], [-2.641, -9.034, 13.665], [-0.398, -3.043, 13.866], [-0.26, -10.057, 14.117], [-4.912, -0.438, 13.698], [-4.692, -7.416, 13.824], [-6.788, -4.108, 14.254], [-6.703, -10.863, 14.209], [-2.394, -6.625, 14.138], [-2.508, -13.494, 14.05], [-4.382, -4.884, 14.138], [-4.422, -11.982, 14.056], [-0.09, -5.542, 14.252], [-0.138, -12.52, 14.401], [-2.22, -4.353, 14.455], [-2.305, -11.198, 14.219], [-6.46, -6.374, 14.575], [-6.252, -12.988, 14.973], [-4.726, -11.403, 16.39], [-4.665, -8.73, 16.042], [-4.626, -5.999, 16.261], [-4.66, -3.02, 16.05], [-4.511, -14.17, 16.154], [-1.639, -11.388, 16.357], [-1.655, -8.53, 15.997], [-1.707, -5.734, 16.363], [-1.715, -2.93, 16.198], [-1.718, -14.251, 16.273], [-7.687, -11.433, 16.364], [-7.644, -8.63, 16.109], [-7.691, -5.787, 16.376], [-7.729, -2.989, 16.218], [-7.819, -14.296, 16.017], [-6.181, -12.876, 18.157], [-6.173, -9.967, 18.141], [-6.152, -7.236, 18.138], [-6.113, -4.379, 18.102], [-6.138, -1.609, 18.009], [-3.182, -12.801, 18.159], [-3.175, -9.968, 18.111], [-3.173, -7.269, 18.114], [-3.255, -4.406, 18.136], [-3.236, -1.633, 18.118], [-0.238, -12.854, 18.179], [-0.233, -9.952, 18.143], [-0.256, -7.236, 18.139], [-0.25, -4.37, 18.185], [-0.209, -1.616, 18.16], [-4.676, -11.407, 19.959], [-4.676, -8.608, 19.959], [-4.676, -5.809, 19.959], [-4.676, -3.011, 19.959], [-4.676, -14.205, 19.959], [-1.72, -11.407, 19.959], [-1.72, -8.608, 19.959], [-1.72, -5.809, 19.959], [-1.72, -3.011, 19.959], [-1.72, -14.205, 19.959], [-7.632, -11.407, 19.959], [-7.632, -8.608, 19.959], [-7.632, -5.809, 19.959], [-7.632, -3.011, 19.959], [-7.632, -14.205, 19.959], [-6.154, -12.806, 21.922], [-6.154, -10.007, 21.922], [-6.154, -7.209, 21.922], [-6.154, -4.41, 21.922], [-6.154, -1.612, 21.922], [-3.198, -12.806, 21.922], [-3.198, -10.007, 21.922], [-3.198, -7.209, 21.922], [-3.198, -4.41, 21.922], [-3.198, -1.612, 21.922], [-0.242, -12.806, 21.922], [-0.242, -10.007, 21.922], [-0.242, -7.209, 21.922], [-0.242, -4.41, 21.922], [-0.242, -1.612, 21.922]]}, "notes_on_the_results": {"warnings": ["The ceramic's top, from which the height is taken, is at its highest Si, and 0.53 Å above the bare face's. Of the atoms in its outer 1 Å, 4 of 8 Si have risen by 0.13 to 0.53 Å, 3 of 16 Ni have risen by 0.11 to 0.29 Å, 1 of 8 Si has sunk by 0.22 Å and 5 of 16 Ni have sunk by 0.12 to 0.21 Å. The rest have kept their heights within 0.1 Å.", "By PET-MAD's energies of known phases, these two would react, by 0.14 eV an atom. This is their contact before any new phase has grown."]}, "run_times": ["search of a film's placings with PET-MAD (180 atoms): 123 s on 16 vCPUs (AMD EPYC).", "r²SCAN+rVV10 relaxation of a slab, 5 runs (60 to 180 atoms): 91 to 1,020 s each on 16 vCPUs (AMD EPYC, Intel Xeon)."]}